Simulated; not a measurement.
{"formula": "MnTe2", "space_group": "Pa-3", "property": "relaxed structure and ground state", "method": {"name": "r²SCANh", "program": "dft", "in_general": "The crystal is relaxed with density functional theory in a plane-wave PAW code, using r²SCANh, a hybrid of r²SCAN with a tenth of exact exchange, with spin. DFT starts from a learned potential's guess (PET-MAD or PET-OMat) where that lies near the starting structure, and from the starting structure too where the guess goes far. A few collinear magnetic orders are tried wherever a moment survives, and the relaxation keeps the starting symmetry unless such an order lowers it. All this is at 0 K, for perfectly ordered crystals, without zero-point energy, spin–orbit coupling, a Hubbard U or long-range dispersion forces. Here r²SCAN relaxes each crystal first and searches its magnetic orders. r²SCANh then relaxes it again on a coarser k-mesh, and its energy is corrected to the usual mesh by the change that r²SCAN shows between the two. That leaves an error of about 2 meV per atom in an insulator, and up to 20 in a metal. Where both functionals give a crystal no moments and a gap of over 0.15 eV, and r²SCAN shows that the coarser mesh displaces its structure, that is corrected in the same way.", "caveats": ["Spin–orbit coupling, which is left out, may narrow this gap. In our tests on 257 tellurides, pooled over methods from PBE and r²SCAN to hybrids and G₀W₀, it took 0.2 eV off the gap in the median, and up to 0.6."]}, "values": {"volume_Å3_per_atom": 28.43, "density_g_per_cm3": 6.04, "formation_energy_eV_per_atom": -0.507, "band_gap_eV": 0.73, "least_direct_gap_eV": 0.9, "magnetic_order": "antiferromagnetic", "net_spin_moment_μB_per_formula_unit": 0.0, "largest_atomic_spin_moment_μB": 4.52}, "structure": {"cell": {"a": 6.987}, "sites": [["Mn", "4a", 0, 0, 0], ["Te", "8c", 0.3862, 0.3862, 0.3862]], "relaxed_in": "r²SCANh", "starting_structure": "a measured one from the Crystallography Open Database", "before_relaxation": {"space_group": "Pa-3", "cell": {"a": 6.943}, "sites": [["Mn", "4a", 0, 0, 0], ["Te", "8c", 0.386, 0.386, 0.386]]}}, "measured": ["Measured at an unlisted temperature: a = 6.943 Å (Elliott, Journal of the American Chemical Society, 1937; COD 1011352). Cells that old were often given in kX units, and so may be 0.2% too short. The relaxed volume is 1.9% larger. In the measured cell, the relaxed fractional coordinates put every atom within 0.01 Å of its measured place."], "notes_on_the_results": {"notes": ["Relaxed MnTe₂: space group Pa-3, 12 atoms in the primitive cell, 28.43 Å³ per atom, 6.04 g/cm³", "Neighbours: Mn has 6 Te at 2.92 Å [MnTe₆ octahedron, angles 86 to 94°]. Te has 1 Te at 2.75 Å and 3 Mn at 2.92 Å.", "DFT ends in this structure both from the starting structure and from a learned potential's guess. Those two relaxations were in r²SCAN, from whose result r²SCANh went on.", "Formation energy: −0.507 eV per atom, from antiferromagnetic δ-Mn (space group Im-3m, not its usual form) and trigonal Te (space group P3_121).", "Magnetism: antiferromagnetic, with no net moment. Spins are opposed in 2/3 of the Mn–Mn pairs at 4.94 Å and in none at 6.99 Å. The spins form alternating (100) layers, 3.5 Å apart. The moments within atomic spheres, whose radii are about 0.4 of each atom's shortest bond and so grow with it, are Mn ±4.52 μB. r²SCAN searched the magnetic orders from seven collinear starts, and its best with opposed spins was then relaxed in r²SCANh, as were parallel spins. In r²SCANh it lies 66 meV per Mn below them. In r²SCAN itself, the best order with opposed spins lies 97 meV per Mn below parallel spins. The parallel state has little or no gap there.", "This order strains the crystal by up to 0.3%, which is averaged out in the structure above.", "r²SCAN had relaxed the crystal to 27.99 Å³ per atom.", "Band gap (r²SCANh): 0.73 eV, indirect, from X to R. The least direct gap is 0.90 eV, at X. Spin–orbit coupling, which is left out, may narrow this gap. In our tests on 257 tellurides, pooled over methods from PBE and r²SCAN to hybrids and G₀W₀, it took 0.2 eV off the gap in the median, and up to 0.6. On this structure r²SCAN's gap is 0.08 eV, and its least direct gap is 0.24 eV."]}, "run_times": {"this_calculation": ["r²SCAN single point, 8 runs (12 atoms, spin-polarised): from 12 s (3×3×3 k-mesh) to 27 s (108 k-points) on 4 vCPUs, summing to 2.6 min.", "r²SCAN single point, 12 runs (spin-polarised): from 8 s (12 atoms, 250 k-points) to 28 s (24 atoms, 64 k-points, light settings) on 16 vCPUs, summing to 3.0 min.", "r²SCAN relaxation, 5 runs (12 atoms, spin-polarised): from 7 s (108 k-points, 2 steps) to 32 s (108 k-points, 3 steps) on 16 vCPUs (Intel Xeon), summing to 91 s.", "r²SCANh single point, 3 runs (12 atoms, 3×3×3 k-mesh, spin-polarised): 30 to 39 s each on 16 vCPUs, summing to 1.8 min.", "PBEsol+U single point, 6 runs (12 atoms, spin-polarised): from 8 s (8 k-points) to 30 s (3×3×3 k-mesh) on 4 vCPUs (AMD EPYC), summing to 93 s.", "PBEsol+U search for the lowest filling of the orbitals, 3 runs (12 atoms, spin-polarised, light settings): from 11 s (2×2×2 k-mesh) to 24 s (3×3×3 k-mesh) on 4 vCPUs (AMD EPYC), summing to 53 s.", "r²SCANh single point, 3 runs (12 atoms, 3×3×3 k-mesh, spin-polarised): 52 s to 2.3 min each on 16 vCPUs (AMD EPYC), summing to 4.8 min.", "r²SCANh relaxation, 2 runs (12 atoms, 3×3×3 k-mesh, spin-polarised, 5 steps): 70 to 91 s each on 16 vCPUs (AMD EPYC).", "r²SCAN single point with band energies, 3 runs (12 atoms, 108 k-points, spin-polarised): from 12 s (bands at 5 k-points) to 22 s (bands at 130 k-points) on 16 vCPUs (AMD EPYC), summing to 50 s.", "r²SCANh single point with band energies, 2 runs (12 atoms, 3×3×3 k-mesh, spin-polarised): 64 s (bands at 3 k-points) and 81 s (bands at 7 k-points) on 16 vCPUs (Intel Xeon).", "r²SCANh single point with band energies (12 atoms, 3×3×3 k-mesh, bands at 3 k-points, spin-polarised): 3.8 min on 16 vCPUs (Intel Xeon).", "Together these used 5.9 vCPU-hours."]}}